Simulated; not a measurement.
{"formula": "MnPtS4", "space_group": "C2/m", "property": "surface energy and band edges", "of": {"face": "(1 0 0)", "termination": "2 S, with MnPt at 1.28 Å beneath it as cut"}, "method": {"name": "r²SCAN+rVV10 on a slab, with HSE06 for the band edges that are marked so", "program": "dft", "known_error": "Magnets with a gap are untested, and on ten faces of other crystals ionisation energies were on average 0.8 eV too low in r²SCAN and 0.4 eV off in HSE06, and up to 1.7 and 1.1 too low."}, "notes": ["The slab was started in the crystal's magnetic order, and no other was tried at the face.", "Layers, chains or molecules can stay where the learned potential left them, with forces under the limit, so the outer atoms' moves are unsure.", "The moments are sizes, for each element's outermost atoms, however deep those lie. Each is within a sphere whose radius is about 0.4 of its atom's shortest bond, so a change in that bond at the face changes the value by that alone.", "The cut breaks no bond between nearest neighbours.", "The slab's atoms weren't shaken in DFT, so any distortion that orders the orbitals at the face may have been missed. In our tests with a U on six faces whose ions have a choice of orbitals, shaking lowered two surface energies, by 12 and 23%.", "The slab is bare and stoichiometric. A learned potential (PET-OMat) chose its cut and starting positions, from which r²SCAN+rVV10 relaxed it, with its middle held. A reconstruction may have been missed.", "The values leave out spin–orbit coupling.", "The remaining notes are on the crystal's structure and ground state.", "Without a U, the gap in r²SCAN+rVV10 of a compound with moments on an open d shell can be several times too narrow.", "r²SCAN+rVV10 can choose the wrong magnetic order, or give one to a crystal that really has none."], "values": {"surface_energy_J_per_m2": 0.18, "cleavage_energy_meV_per_A2": 21.9, "ionisation_energy_eV": 5.96, "electron_affinity_eV": 5.28, "ionisation_energy_hse06_eV": 6.19, "electron_affinity_hse06_eV": 5.22, "gap_at_face_eV": 0.67, "tensile_surface_stress_averaged_over_directions_N_per_m": 0.3, "outer_atoms_move_out_from_slab_middle_A": {"S": 0.02}, "moment_within_spheres_of_topmost_atoms_μB": {"Mn": 3.04}, "their_moment_within_spheres_in_the_crystal_μB": {"Mn": 3.03}}, "structure": {"cell": {"a": 12.449, "b": 3.458, "c": 5.957, "beta": 118.3}, "sites": [["Mn", "2a", 0, 0, 0], ["Pt", "2d", 0, 0.5, 0.5], ["S", "4i", 0.117, 0, 0.4457], ["S", "4i", 0.3829, 0, 0.0453]], "relaxed_in": "r²SCAN+rVV10", "starting_structure": "a calculated one from the Alexandria database", "slab": {"atoms": 36, "thickness_A": 16.4, "surface_cell": {"a": 3.46, "b": 11.91, "gamma": 90.0}}}, "ground_state": {"method": "r²SCAN+rVV10", "program": "dft", "energy_above_hull_meV_per_atom": 28, "magnetic_order": "antiferromagnetic"}, "run_times": {"this_property": ["The learned potential PET-OMat, first guess at the structure, which DFT may not use (12 atoms): 9 s on 4 vCPUs (Intel Xeon).", "The learned potential PET-OMat, screening and relaxations of candidate slabs (at most 96 atoms, 15 faces): 3.5 min on 16 vCPUs (AMD EPYC).", "r²SCAN+rVV10 relaxation in a fixed cell, 2 runs (14 k-points, spin-polarised, cell with vacuum): 27 s (24 atoms, 4 steps) and 52 s (36 atoms, 2 steps) on 16 vCPUs (Intel Xeon).", "r²SCAN+rVV10 single point, 4 runs (spin-polarised): from 11 s (12 atoms, 189 k-points) to 25 s (36 atoms, 27 k-points, cell with vacuum) on 16 vCPUs, summing to 67 s.", "r²SCAN+rVV10 single point with band energies, 2 runs (spin-polarised): 11 s (12 atoms, 108 k-points, bands at 1 k-point) and 2.3 min (36 atoms, 27 k-points, bands at 23 k-points, cell with vacuum) on 16 vCPUs (Intel Xeon).", "r²SCAN+rVV10 single point with band energies (12 atoms, 36 k-points, bands at 1 k-point, spin-polarised): 13 s on 4 vCPUs (Intel Xeon).", "HSE06 single point with band energies, 2 runs (12 atoms, 36 k-points, bands at 5 k-points, spin-polarised): 31 to 64 s each on 16 vCPUs (Intel Xeon).", "PBEsol+U single point, 6 runs (12 atoms, 24 k-points, spin-polarised): 9 to 15 s each on 4 vCPUs (AMD EPYC), summing to 74 s.", "PBEsol+U search for the lowest filling of the orbitals (12 atoms, 24 k-points, spin-polarised, light settings): 9 s on 4 vCPUs (AMD EPYC).", "HSE06 single point (24 atoms, 10 k-points, spin-polarised, cell with vacuum): 75 s on 16 vCPUs (AMD EPYC).", "Together these used 3.1 vCPU-hours."]}}